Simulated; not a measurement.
{"formula": "MgZnSeS", "space_group": "P3m1", "property": "self-trapping of a carrier as a small polaron", "of": {"carrier": "hole"}, "method": {"name": "r²SCAN supercell at one k-point, searched from several distortions in PBEsol, with the carrier's self-interaction avoided by taking its energy from an orbital of the distorted, neutral cell and its forces from a run with a twentieth of it, and corrected for the cell's size", "program": "VASP 6.6.1, with our DFT code for the permittivities, and pydefect 0.10.1 for the correction", "known_error": "In 34 cases in oxides and halides, of which only three were free holes, it agreed with measurement on whether a carrier traps itself."}, "notes": ["A starting distortion around a single atom was calculated for Se and S, and for no other element.", "The remaining notes are on the crystal's structure and ground state.", "The gap in r²SCAN is typically 20 to 30% too narrow, by our tests."], "caution": "Some of these results are doubtful; see the notes after them.", "values": {"trapping_energy_eV": 0.0}, "structure": {"cell": {"a": 3.995, "c": 6.586}, "sites": [["Mg", "1a", 0, 0, 0], ["Zn", "1b", "1/3", "2/3", 0.4793], ["Se", "1b", "1/3", "2/3", 0.8512], ["S", "1a", 0, 0, 0.3727]], "relaxed_in": "r²SCAN", "starting_structure": "a calculated one from the Open Quantum Materials Database"}, "ground_state": {"method": "r²SCAN", "program": "our DFT code", "energy_above_hull_meV_per_atom": 86, "magnetic_order": "none"}, "notes_on_the_results": {"notes": ["The supercell has 48 atoms, and its images lie 10.4 Å apart. In that cell, at one mean-value k-point, away from Γ, VASP relaxed four starting distortions with PBEsol, and then with r²SCAN the two lowest that stayed localised and the likeliest that didn't. In r²SCAN, at that k-point, the undistorted cell's highest filled orbital is 72% on Se, 18% on S and 6% on Zn, counting only what lies within spheres about the atoms.", "No self-trapped hole was found. Held on a single Se (one with 3 Mg and 1 Zn neighbours), it costs 0.02 eV more than a free hole at the valence-band top, and is on the verge of spreading out. So the trapping energy is given as 0, though that cost is within this method's error. A large polaron, wider than the cell, isn't ruled out."]}, "run_times": {"this_property": ["Our DFT code, r²SCAN single point (4 atoms, 144 k-points): 6 s on 4 vCPUs (AMD EPYC).", "Our DFT code, r²SCAN DFPT Γ-point phonons, permittivity and Born charges with their ground state (4 atoms, 196 k-points, further k-points of its own for the field's response): 20 s on 4 vCPUs (AMD EPYC).", "pydefect, finite-size charge corrections, 6 runs: 3 to 7 s each on 4 vCPUs (AMD EPYC), summing to 26 s."]}}